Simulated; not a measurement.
{"formula": "Ba3Fe2TiO9", "space_group": "P-3m1", "property": "orbital make-up of the electronic states", "method": {"name": "r²SCAN+U (U = 2.5 eV on Fe and 1.4 eV on Ti), with Löwdin's projections of the states", "program": "our DFT code", "known_error": "In our tests on eleven compounds of Cr to Ni, VASP's U, which acts on other orbitals than our DFT code's, gave the d states 1 to 9 points more of the valence edge, in one made the lowest empty state another band's, and moved the d states' centre up by up to 0.4 eV and the anion's p down by up to 0.6 in the five where those were compared, while another choice of orbitals often changes a share by 10 to 60% of itself."}, "notes": ["Our DFT code projects the states on free atoms' orbitals, made orthogonal by Löwdin's method, and our own script averages over energy, so counts and shares are approximate.", "A shell's centre is the mean energy of the middle 80% of its filled states, over all its element's atoms, and its marks are the means around their 10% and 90% points. Its count includes its share of the bonds, so a formally empty shell has one too.", "What a shell has below the lowest energy that is counted, as in the 2s bands of N, O and F, is left out, so its count can be short.", "Energies are from the Fermi level, and states are counted down to −12 eV, or −17 for Ba 5p. A shell may have gaps between its marks, so its centre is a mean and needn't be a level. Weight in a distant band can pull a mark far out, and the centre too.", "The U lowers the filled states of the shell that it acts on and raises the empty ones, so these figures depend on its size.", "Densities of states are of both spins, and are converged to about 5%, except beside narrow peaks and in dips. Those at the Fermi level are averaged over about 0.1 eV, so beside a steep edge they take in its tail.", "The rest of the states lies in shells that aren't named, such as most elements' outer s, or in no orbital, as between the atoms. Most metals' empty p shells aren't projected on, so their neighbours' counts and shares take in part of that weight.", "The empty d shell of Ba is projected on for the shares, and not for the counts.", "The d shell of Ba is wide enough to take in part of the neighbours' states, so its weight at the Fermi level can be too high.", "These states are calculated without spin–orbit coupling, which would split Ba 5p.", "The remaining notes are on the crystal's structure and ground state.", "r²SCAN+U can choose the wrong magnetic order, or give one to a crystal that really has none."], "caution": "The crystal's structure or ground state is in some doubt; see the notes after the results.", "structure": {"cell": {"a": 5.623, "c": 6.883}, "sites": [["Ba", "1a", 0, 0, 0], ["Ba", "2d", "1/3", "2/3", 0.3316], ["Fe", "2d", "1/3", "2/3", 0.8318], ["Ti", "1b", 0, 0, 0.5], ["O", "3e", 0.5, 0, 0], ["O", "6i", 0.1666, 0.8334, 0.6666]], "relaxed_in": "r²SCAN+U (U = 2.5 eV on Fe and 1.4 eV on Ti)", "starting_structure": "a calculated one from the Alexandria database"}, "values": {"filled_shells": {"Ba 5p": {"electrons_per_atom": 5.9, "centre_eV": -9.87, "lower_mark_eV": -10.3, "upper_mark_eV": -7.7}, "Fe 3d": {"electrons_per_atom": 5.7, "centre_eV": -5.73, "lower_mark_eV": -6.8, "upper_mark_eV": -2.0}, "Ti 3d": {"electrons_per_atom": 2.0, "centre_eV": -2.88, "lower_mark_eV": -5.0, "upper_mark_eV": -1.4}, "O 2p": {"electrons_per_atom": 5.1, "centre_eV": -2.0, "lower_mark_eV": -4.7, "upper_mark_eV": -0.5}}, "states_at_the_fermi_level_per_eV_per_atom": 0.17, "mean_states_per_eV_per_atom_in_ranges_from_the_fermi_level": {"−1.5 to 0 eV": 0.99, "−0.3 to 0 eV": 0.56, "0 to 0.3 eV": 0.084, "0 to 1.5 eV": 0.089}, "shares_at_the_fermi_level_percent": {"O 2p": 91, "Fe 3d": 5, "Ba 5d": 1, "Ti 3d": 1, "the rest": 2}, "states_at_the_fermi_level_per_eV_per_atom_of_its_element": {"Ba 5d": 0.009, "Fe 3d": 0.061, "Ti 3d": 0.018, "O 2p": 0.26}}, "ground_state": {"method": "r²SCAN+U", "program": "our DFT code", "energy_above_hull_meV_per_atom": 51, "magnetic_order": "ferromagnetic"}, "notes_on_the_results": {"notes": ["Within 1.5 eV of the Fermi level the density of states, per eV and atom and averaged over about 0.1 eV, is highest (1.35) at −1.00 eV. It stays above half of that from −1.78 to −0.23 eV, which reaches beyond those 1.5 eV. Unaveraged, it is under 0.002, as in a gap or a very light band, from about +1.24 to +1.54 eV.", "The remaining notes are on the crystal's structure and ground state.", "Another structure of this formula, one from the Materials Project in space group P6_3mc, lies 41 meV per atom below the crystal.", "The electrons with a U may settle in several states, and this is the lowest that a search found in this cell.", "The crystal comes out as a metal with its U, which suits insulators: a U favours moments, and an order of charges or orbitals that would open a gap can be missed."]}, "run_times": {"this_property": ["Our DFT code, r²SCAN+U single point with density of states, 2 runs (15 atoms, 245 k-points, 1,960-point k-mesh for the density of states, spin-polarised): 34 to 39 s each on 16 vCPUs (AMD EPYC).", "Of these, the runs added for the analysis of the shells (methods run: r²SCAN+U) used 9.1 vCPU-minutes.", "Of these, the runs added for the analysis of the Fermi level (methods run: r²SCAN+U) used 10 vCPU-minutes.", "A calculation may also rest on runs that weren't added for it."]}}